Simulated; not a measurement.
{"material": "amorphous Al₀.₇Sr₀.₃O₁.₃₅ on 4H-SiC", "family": "amorphous insulators on GaN and silicon carbide", "design": {"channel": "4H-SiC", "host": "Al", "guest": "Sr", "share": 0.3, "nitrogen": 0}, "what": "one cell of amorphous Al₀.₇Sr₀.₃O₁.₃₅", "formula": "Al34Sr15O66", "method": "Quenched from the melt with the learned potential PET-MAD, which also gave the vibrations, and relaxed with its cell in r²SCAN (our DFT code). The gap with vibrations is from one snapshot, so its difference from the gap at rest is noisy. A gap is at Γ. It passes over one filled level for every 20 anions, and up to as many empty ones that are spread over fewer than ten atoms. Our DFT code is version 0.2.0, and VASP is version 6.6.1, in our patched build r10. PET-MAD gives forces in two ways, as the gradient of its energy and by a quicker direct prediction, which needn't agree with it. This cell was quenched with the gradient, and the glasses in the method's own check against measurements with the direct forces. The optical permittivity is from r²SCAN in VASP.", "check_against_measurements": {"summary": "Barriers for holes were compared with 18 photoemission values from three groups, mostly of simple oxides on GaN. A change of insulator within one group's values was 0.63 eV off, against 1.03 eV for predicting no change, but among the metal oxides alone it was hardly better than predicting no change. Barriers for electrons failed the same check (1.6 eV off, no better than no change), and oxynitrides, the interface's own dipole and the other properties are unchecked.", "properties": {"barrier for holes": {"bar": "missed, with an error in a change of 0.63 eV, where 0.5 was allowed and predicting no change gives 1.03", "least_change_taken_as_resolved": "0.65 eV"}}, "failed": {"barrier for electrons": "an error in a change of 1.63 eV, against a bar of 0.50 and 1.60 for predicting no change"}}, "known_limit": "Against 12 measured cases on GaN and SiC, ten of this method's conduction edges were within about 0.8 eV, as often high as low. MgO's was about 3 eV too low, and that of an oxide of Al and Ti 1.5 eV too high. So a change in the barrier for electrons between insulators was no better than predicting none.", "caveats": ["By our own rule, a cell is partly crystallised if its cations' strongest Bragg peak is over half a perfect crystal's. Glassy ones have 0.15 to 0.4 of it, and some lie between.", "The hybrid's gaps of these glasses can miss those of real films by about 2 eV either way. Silica's is 9.9 eV against a measured 8.9 (Afanas'ev and Stesmans, 2000), and MgO's barriers on GaN are 2.3 eV for holes and 0.1 for electrons, against a measured 1.2 and 2.8 (Supardan and colleagues, 2019)."], "quench_ps": 13.8, "partly_crystallised": false, "density_g_cm3": 3.325, "optical_permittivity_zz": 2.686, "gap_ev": {"r2scan": 4.145, "hse06": 5.17, "dielectric_dependent_pbe0": 7.078, "dielectric_dependent_pbe0_with_vibrations": 6.591}, "cations": {"Al": {"anions_around": 4.088, "median_bond_angstrom": 1.763}, "Sr": {"anions_around": 6.8, "median_bond_angstrom": 2.652}}, "largest_force_left_ev_angstrom": 0.033, "structure_from_learned_potential": {"lattice_angstrom": [[11.901, 0.0, 0.0], [0.0, 11.901, 0.0], [0.0, 0.0, 11.901]], "sites_fractional": [["O", 0.0079, 0.9518, 0.7462], ["Al", 0.4461, 0.268, 0.9039], ["O", 0.5629, 0.5327, 0.9994], ["O", 0.1155, 0.2925, 0.7054], ["Al", 0.2252, 0.1211, 0.8623], ["O", 0.1048, 0.158, 0.5058], ["Sr", 0.846, 0.6756, 0.1178], ["Sr", 0.0977, 0.41, 0.5047], ["Al", 0.1088, 0.9549, 0.2017], ["Sr", 0.5284, 0.6571, 0.5735], ["O", 0.5044, 0.2593, 0.5048], ["Al", 0.8098, 0.385, 0.1556], ["O", 0.0992, 0.4021, 0.1779], ["Sr", 0.5305, 0.7879, 0.0734], ["O", 0.8702, 0.0371, 0.932], ["Sr", 0.2911, 0.4036, 0.7363], ["Al", 0.0006, 0.0792, 0.4413], ["Al", 0.8847, 0.7176, 0.8582], ["O", 0.5174, 0.1372, 0.8587], ["Sr", 0.9892, 0.158, 0.0978], ["O", 0.2214, 0.0451, 0.1541], ["O", 0.4665, 0.2979, 0.0463], ["O", 0.0583, 0.033, 0.3152], ["O", 0.1167, 0.4894, 0.9373], ["O", 0.3653, 0.669, 0.2017], ["Al", 0.6815, 0.7305, 0.3524], ["O", 0.1933, 0.9171, 0.5375], ["O", 0.8839, 0.1687, 0.4259], ["Al", 0.5099, 0.9175, 0.3344], ["O", 0.8051, 0.0544, 0.2137], ["O", 0.9038, 0.178, 0.759], ["Al", 0.0415, 0.477, 0.0622], ["O", 0.2119, 0.7745, 0.7201], ["O", 0.0342, 0.6013, 0.1458], ["O", 0.0286, 0.7608, 0.585], ["O", 0.4588, 0.5655, 0.4023], ["O", 0.7988, 0.8096, 0.3034], ["Al", 0.291, 0.7928, 0.2095], ["Sr", 0.1459, 0.8415, 0.9058], ["O", 0.319, 0.4359, 0.5277], ["Sr", 0.3003, 0.3632, 0.1903], ["Al", 0.315, 0.561, 0.4446], ["Al", 0.9703, 0.302, 0.7196], ["O", 0.6303, 0.8197, 0.6433], ["Al", 0.1715, 0.1775, 0.632], ["Al", 0.6055, 0.1493, 0.4899], ["Sr", 0.5981, 0.3885, 0.3705], ["O", 0.6615, 0.1819, 0.3485], ["O", 0.0048, 0.9526, 0.1024], ["O", 0.5786, 0.6323, 0.7821], ["O", 0.708, 0.413, 0.8518], ["Al", 0.5539, 0.9125, 0.5532], ["O", 0.5804, 0.8187, 0.4285], ["O", 0.7917, 0.3906, 0.4145], ["Al", 0.286, 0.8145, 0.5931], ["Al", 0.8331, 0.5229, 0.3709], ["O", 0.2962, 0.8388, 0.0658], ["O", 0.4698, 0.0072, 0.061], ["O", 0.5997, 0.6821, 0.2387], ["O", 0.7117, 0.2295, 0.5702], ["Al", 0.8348, 0.4577, 0.905], ["Al", 0.5843, 0.5008, 0.8581], ["O", 0.9521, 0.7992, 0.9575], ["Al", 0.89, 0.9183, 0.0148], ["Al", 0.1056, 0.6807, 0.6777], ["O", 0.5439, 0.8778, 0.8696], ["O", 0.617, 0.041, 0.6056], ["O", 0.9406, 0.4207, 0.806], ["O", 0.9282, 0.3458, 0.5891], ["Sr", 0.8033, 0.9412, 0.662], ["O", 0.9588, 0.9619, 0.5201], ["Sr", 0.5978, 0.1405, 0.1487], ["O", 0.8677, 0.267, 0.215], ["Al", 0.4772, 0.0028, 0.9135], ["Al", 0.9746, 0.0699, 0.8333], ["O", 0.09, 0.1141, 0.9165], ["Sr", 0.2682, 0.0565, 0.3796], ["Sr", 0.4126, 0.0793, 0.6692], ["O", 0.1316, 0.5331, 0.6853], ["O", 0.4181, 0.8789, 0.6057], ["Al", 0.3229, 0.9831, 0.0689], ["O", 0.8027, 0.5121, 0.2265], ["Al", 0.751, 0.9195, 0.2142], ["Al", 0.4777, 0.5997, 0.2594], ["O", 0.7674, 0.8653, 0.0788], ["Al", 0.0822, 0.5286, 0.2666], ["O", 0.3201, 0.2578, 0.3521], ["Al", 0.6265, 0.7775, 0.7858], ["O", 0.2122, 0.0727, 0.7244], ["O", 0.901, 0.4113, 0.0345], ["O", 0.0088, 0.6628, 0.7934], ["O", 0.6062, 0.9364, 0.2282], ["Al", 0.5524, 0.4163, 0.0862], ["O", 0.7343, 0.6185, 0.431], ["O", 0.2067, 0.5282, 0.3475], ["Al", 0.828, 0.2852, 0.5064], ["O", 0.3776, 0.8925, 0.2808], ["O", 0.154, 0.8245, 0.2554], ["O", 0.3041, 0.2261, 0.5955], ["O", 0.8351, 0.5998, 0.9281], ["Sr", 0.6922, 0.2282, 0.7646], ["O", 0.304, 0.6809, 0.5298], ["O", 0.3055, 0.2436, 0.8718], ["Al", 0.0511, 0.5197, 0.8121], ["O", 0.501, 0.0243, 0.4378], ["O", 0.673, 0.3416, 0.1251], ["Al", 0.3649, 0.2987, 0.4841], ["O", 0.9808, 0.5502, 0.3765], ["O", 0.4871, 0.3865, 0.8199], ["O", 0.7725, 0.7931, 0.8057], ["Al", 0.803, 0.1701, 0.3024], ["O", 0.4852, 0.4601, 0.2096], ["Sr", 0.9976, 0.7864, 0.3895], ["Al", 0.0642, 0.9066, 0.6133], ["O", 0.3176, 0.0117, 0.9162]]}, "structure_after_r2scan": {"lattice_angstrom": [[11.707, -0.039, 0.111], [-0.039, 11.389, -0.387], [0.111, -0.387, 12.33]], "sites_fractional": [["O", 0.9896, 0.949, 0.7654], ["Al", 0.4406, 0.2517, 0.8925], ["O", 0.5582, 0.5281, 0.9922], ["O", 0.1146, 0.304, 0.7056], ["Al", 0.2118, 0.1119, 0.8479], ["O", 0.1176, 0.1909, 0.4977], ["Sr", 0.8489, 0.6801, 0.1314], ["Sr", 0.0953, 0.4231, 0.516], ["Al", 0.111, 0.9664, 0.205], ["Sr", 0.6089, 0.5558, 0.5625], ["O", 0.5265, 0.2902, 0.5158], ["Al", 0.8059, 0.3868, 0.1518], ["O", 0.1049, 0.3864, 0.1587], ["Sr", 0.5338, 0.7741, 0.0702], ["O", 0.856, 0.0596, 0.9594], ["Sr", 0.3001, 0.4149, 0.7369], ["Al", 0.0082, 0.0975, 0.4512], ["Al", 0.8682, 0.7237, 0.8728], ["O", 0.5112, 0.1139, 0.8478], ["Sr", 0.0116, 0.1849, 0.0994], ["O", 0.2251, 0.0654, 0.1566], ["O", 0.4591, 0.2885, 0.0305], ["O", 0.0605, 0.0315, 0.3283], ["O", 0.1171, 0.5152, 0.9423], ["O", 0.3744, 0.6723, 0.1955], ["Al", 0.6843, 0.739, 0.3525], ["O", 0.1904, 0.9229, 0.5269], ["O", 0.8961, 0.1907, 0.4204], ["Al", 0.51, 0.9413, 0.3413], ["O", 0.8211, 0.0539, 0.2058], ["O", 0.8991, 0.1864, 0.7734], ["Al", 0.0486, 0.481, 0.0624], ["O", 0.1892, 0.8102, 0.7063], ["O", 0.0353, 0.5959, 0.1643], ["O", 0.0028, 0.7723, 0.5959], ["O", 0.46, 0.5705, 0.3987], ["O", 0.8012, 0.8207, 0.3026], ["Al", 0.2969, 0.7999, 0.2055], ["Sr", 0.1303, 0.8402, 0.9214], ["O", 0.3218, 0.448, 0.5354], ["Sr", 0.3058, 0.3413, 0.194], ["Al", 0.3137, 0.5588, 0.4397], ["Al", 0.9655, 0.3081, 0.7223], ["O", 0.6253, 0.7693, 0.6316], ["Al", 0.1744, 0.1885, 0.6258], ["Al", 0.607, 0.1486, 0.4925], ["Sr", 0.5841, 0.3542, 0.3346], ["O", 0.6755, 0.1712, 0.3591], ["O", 0.0163, 0.9683, 0.1008], ["O", 0.5848, 0.5963, 0.7697], ["O", 0.7128, 0.3912, 0.8587], ["Al", 0.5561, 0.8751, 0.5616], ["O", 0.5844, 0.8375, 0.4216], ["O", 0.7602, 0.4096, 0.4441], ["Al", 0.2752, 0.8137, 0.5792], ["Al", 0.8291, 0.5215, 0.3749], ["O", 0.2945, 0.8412, 0.0673], ["O", 0.4698, 0.0007, 0.042], ["O", 0.6072, 0.6826, 0.2392], ["O", 0.72, 0.211, 0.5761], ["Al", 0.8343, 0.4544, 0.9131], ["Al", 0.588, 0.48, 0.8567], ["O", 0.9354, 0.81, 0.9723], ["Al", 0.8825, 0.9387, 0.0381], ["Al", 0.0855, 0.6977, 0.6821], ["O", 0.5257, 0.8475, 0.8557], ["O", 0.613, 0.017, 0.6013], ["O", 0.9433, 0.4315, 0.8142], ["O", 0.9195, 0.3546, 0.6001], ["Sr", 0.8233, 0.8836, 0.6383], ["O", 0.9777, 0.9966, 0.5481], ["Sr", 0.6429, 0.1125, 0.0889], ["O", 0.8652, 0.2776, 0.22], ["Al", 0.4625, 0.9801, 0.8995], ["Al", 0.9549, 0.0756, 0.8485], ["O", 0.0826, 0.1194, 0.9162], ["Sr", 0.2766, 0.0699, 0.3833], ["Sr", 0.4153, 0.0707, 0.6594], ["O", 0.1337, 0.5507, 0.6972], ["O", 0.4122, 0.8667, 0.5992], ["Al", 0.3201, 0.9911, 0.0636], ["O", 0.7913, 0.5117, 0.2373], ["Al", 0.7446, 0.9255, 0.2226], ["Al", 0.4802, 0.6017, 0.2603], ["O", 0.7532, 0.8722, 0.0854], ["Al", 0.0839, 0.5082, 0.2679], ["O", 0.3587, 0.2692, 0.3572], ["Al", 0.6166, 0.75, 0.7733], ["O", 0.184, 0.0661, 0.7073], ["O", 0.9025, 0.4138, 0.0376], ["O", 0.9996, 0.6793, 0.8042], ["O", 0.6012, 0.9584, 0.2316], ["Al", 0.5477, 0.4101, 0.0746], ["O", 0.7479, 0.6409, 0.4351], ["O", 0.2132, 0.5027, 0.3392], ["Al", 0.8193, 0.2939, 0.5123], ["O", 0.3788, 0.9029, 0.2854], ["O", 0.1567, 0.8309, 0.2465], ["O", 0.3148, 0.227, 0.5946], ["O", 0.821, 0.6034, 0.9417], ["Sr", 0.6914, 0.1981, 0.7591], ["O", 0.2487, 0.6814, 0.5055], ["O", 0.3015, 0.2329, 0.8468], ["Al", 0.0537, 0.5352, 0.8198], ["O", 0.4846, 0.0572, 0.4403], ["O", 0.672, 0.3339, 0.1102], ["Al", 0.3813, 0.3085, 0.4936], ["O", 0.9809, 0.5215, 0.3762], ["O", 0.4907, 0.3652, 0.813], ["O", 0.7607, 0.7832, 0.8018], ["Al", 0.8135, 0.1711, 0.303], ["O", 0.484, 0.4572, 0.1988], ["Sr", 0.0443, 0.8072, 0.4096], ["Al", 0.0828, 0.9354, 0.6424], ["O", 0.3016, 0.0036, 0.9107]]}, "run_times": ["r²SCAN and HSE06 on the channel's crystal in our DFT code (8 atoms): 8 s on 16 vCPUs (Intel Xeon).", "melt and quench of the insulator on the channel with PET-MAD, 10 runs (288 atoms): 1,109 to 3,029 s each on 16 vCPUs (AMD EPYC, Intel Xeon).", "r²SCAN relaxation of the stack in our DFT code, 10 runs (384 atoms): 246 to 637 s each on 16 vCPUs (Intel Xeon).", "melt, quench and vibrations of the glass with PET-MAD, on its energy's gradient, 6 runs (115 atoms): 2,041 to 3,637 s each on 4 vCPUs (Intel Xeon).", "r²SCAN relaxation of the glass in our DFT code, 6 runs (115 atoms): 124 to 394 s each on 16 vCPUs (AMD EPYC, Intel Xeon).", "levels of the glass in our DFT code, once with HSE06 and twice with dielectric-dependent PBE0, 6 runs (115 atoms): 191 to 567 s each on 16 vCPUs (AMD EPYC, Intel Xeon)."]}